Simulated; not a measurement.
{"formula": "La3Ni4Al2", "space_group": "C2/m", "property": "surface energy and work function", "of": {"face": "(0 0 1)", "termination": "La, with Ni at 0.20 Å beneath it as cut"}, "method": {"name": "r²SCAN on a slab", "program": "dft", "known_error": "In our r²SCAN tests, work functions were 0.2 eV too low on average and up to 0.7 (37 faces of 16 crystals), and five elements' mean surface energies within 21% of measurement; compounds' are untested."}, "notes": ["The slab has no spin, so any moment that Ni would take up at the face is left out.", "The surface stress is rough: in our test on one face of a metal, it went from 0.8 to 1.9 N/m with the mesh and the thickness.", "The slab is bare and stoichiometric. A learned potential (PET-OMat) chose its cut and starting positions, from which r²SCAN relaxed it. A reconstruction may have been missed, and no other thickness was tried."], "values": {"surface_energy_J_per_m2": 0.89, "work_function_eV": 2.26, "tensile_surface_stress_averaged_over_directions_N_per_m": 1.0, "outer_atoms_move_out_from_slab_middle_A": {"La": 0.07}}, "structure": {"cell": {"a": 10.344, "b": 4.234, "c": 8.251, "beta": 98.16}, "sites": [["La", "2a", 0, 0, 0], ["La", "4i", 0.3766, 0, 0.6184], ["Ni", "4i", 0.0878, 0, 0.643], ["Ni", "4i", 0.2574, 0, 0.911], ["Al", "4i", 0.3222, 0, 0.2075]], "relaxed_in": "r²SCAN", "starting_structure": "a calculated one from the Alexandria database", "slab": {"atoms": 18, "thickness_A": 16.3, "surface_cell": {"a": 4.23, "b": 5.59, "gamma": 112.3}}}, "ground_state": {"method": "r²SCAN", "program": "dft", "energy_above_hull_meV_per_atom": 6, "magnetic_order": "none"}, "notes_on_the_results": {"notes": ["The cut breaks 18.3 La–Ni (3.08 Å), 13.7 La–La (3.43 to 3.70 Å), 9.1 La–Al (3.36 Å) and 4.6 Ni–Ni (2.77 Å) bonds per nm², for the two new faces together."]}, "run_times": {"this_property": ["The learned potential PET-OMat, first guess at the structure, which DFT may not use (9 atoms): 8 s on 4 vCPUs (Intel Xeon).", "The learned potential PET-OMat, screening and relaxations of candidate slabs, 3 runs (at most 112 atoms): from 42 s (1 face) to 2.6 min (15 faces) on 16 vCPUs, summing to 4.6 min.", "r²SCAN relaxation in a fixed cell, 4 runs (cell with vacuum): from 41 s (18 atoms, 81 k-points, 5 steps) to 1.8 min (27 atoms, 45 k-points, 6 steps) on 16 vCPUs, summing to 5.3 min.", "r²SCAN single point, 8 runs: from 33 s (9 atoms, 1,352 k-points) to 3.7 min (54 atoms, 52 k-points, cell with vacuum) on 16 vCPUs (Intel Xeon), summing to 12 min.", "Together these used 5.8 vCPU-hours.", "These runs were for 4 cuts of its faces together."]}}